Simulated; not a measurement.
{"formula": "CaSnSe3", "space_group": "R-3", "property": "spin–orbit splittings at the band edges", "method": {"name": "r²SCAN with spin–orbit coupling", "program": "dft", "known_error": "In our tests on 11 semiconductors with no atom heavier than tellurium, r²SCAN's split-off energies were typically 5% under the measured ones (in Carrier and Wei, arXiv:cond-mat/0403409), while its gaps are usually too narrow, and its spin splittings have had only one test against measurement (Sakano et al., arXiv:1205.3005)."}, "notes": ["The bands, and so the gap, were made self-consistent with spin–orbit coupling, with no atom moved.", "The crystal has an inversion, which with time reversal keeps every level twofold, so no band's spins are split.", "Coordinates of k are in the reciprocal axes of the conventional cell.", "The remaining notes are on the crystal's structure and ground state.", "The gap in r²SCAN+rVV10 is typically 20 to 30% too narrow, by our tests."], "structure": {"cell": {"a": 6.995, "c": 19.361}, "sites": [["Ca", "6c", 0, 0, 0.1437], ["Sn", "6c", 0, 0, 0.3416], ["Se", "18f", 0.0166, 0.3792, 0.9201]], "relaxed_in": "r²SCAN+rVV10", "starting_structure": "a calculated one from the Alexandria database"}, "values": {"r²SCAN_gap_without_the_coupling_eV": 1.3, "r²SCAN_gap_with_the_coupling_eV": 1.25, "valence_top_at": "zone-boundary point k = (0, 0, 1.5)", "conduction_bottom_at": "Γ", "valence_spin_splitting_meV": 0, "valence_spin_splitting_coefficient_α_eV_Å": 0, "conduction_spin_splitting_meV": 0, "conduction_spin_splitting_coefficient_α_eV_Å": 0}, "ground_state": {"method": "r²SCAN+rVV10", "program": "dft", "energy_above_hull_meV_per_atom": 110, "magnetic_order": "none"}, "notes_on_the_results": {"notes": ["Without the coupling, neither edge is a threefold level that lies clear of the other bands, so no split-off energy is given."]}, "run_times": {"this_property": ["r²SCAN single point, 2 runs (10 atoms): 8 s (50 k-points) and 16 s (162 k-points) on 4 vCPUs (AMD EPYC).", "r²SCAN single point with band energies, 4 runs (10 atoms, 50 k-points): from 10 s (bands at 15 k-points) to 14 s (bands at 41 k-points) on 4 vCPUs (AMD EPYC), summing to 49 s.", "r²SCAN+SOC single point with band energies (10 atoms, 50 k-points, with a search for the band edges over many further k-points): 16 s on 16 vCPUs (AMD EPYC).", "Together these used 9.1 vCPU-minutes."]}}